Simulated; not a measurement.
{"formula": "Mg2(PO4)(OH)·3H2O", "space_group": "P2_1/c", "property": "electric field gradients and quadrupole couplings", "method": {"name": "r²SCAN", "program": "dft", "known_error": "In our tests on 74 crystals, 83 quadrupole couplings of various elements lay typically 10% from the measured ones, and within 25% four times in five, though small ones can be far off."}, "notes": ["The gradients are for atoms at rest. Vzz is the tensor's principal value of largest size. A coupling is the size of eQVzz/h, for the isotope's tabulated quadrupole moment Q (Stone, IAEA, INDC(NDS)-0833, 2021). A site's number counts its element's sites in the structure's order.", "Our tests had no ²H. Where water or a CH₃, NH₃ or NH₄ group turns, a measured coupling is an average, and can be far smaller.", "The remaining notes are on the crystal's structure and ground state.", "The gap in r²SCAN is typically 20 to 30% too narrow, by our tests."], "values": {"sites": {"Mg1": {"Vzz_1e21_V_per_m2": 1.64, "asymmetry": 0.1, "Vzz_axis": "towards a neighbouring O", "isotope": "25Mg", "quadrupole_coupling_size_MHz": 7.89, "highest_NQR_line_MHz": 2.36}, "Mg2": {"Vzz_1e21_V_per_m2": -1.01, "asymmetry": 0.5, "Vzz_axis": "towards a neighbouring O", "isotope": "25Mg", "quadrupole_coupling_size_MHz": 4.88, "highest_NQR_line_MHz": 1.4}, "H1": {"Vzz_1e21_V_per_m2": 2.74, "asymmetry": 0.12, "isotope": "2H", "quadrupole_coupling_size_MHz": 0.189, "highest_NQR_line_MHz": 0.148}, "H2": {"Vzz_1e21_V_per_m2": 3.28, "asymmetry": 0.13, "isotope": "2H", "quadrupole_coupling_size_MHz": 0.227, "highest_NQR_line_MHz": 0.177}, "H3": {"Vzz_1e21_V_per_m2": 2.77, "asymmetry": 0.14, "isotope": "2H", "quadrupole_coupling_size_MHz": 0.191, "highest_NQR_line_MHz": 0.15}, "H4": {"Vzz_1e21_V_per_m2": 3.53, "asymmetry": 0.1, "isotope": "2H", "quadrupole_coupling_size_MHz": 0.244, "highest_NQR_line_MHz": 0.189}, "H5": {"Vzz_1e21_V_per_m2": 3.71, "asymmetry": 0.11, "isotope": "2H", "quadrupole_coupling_size_MHz": 0.256, "highest_NQR_line_MHz": 0.199}, "H6": {"Vzz_1e21_V_per_m2": 4.55, "asymmetry": 0.02, "isotope": "2H", "quadrupole_coupling_size_MHz": 0.314, "highest_NQR_line_MHz": 0.237}, "H7": {"Vzz_1e21_V_per_m2": 3.41, "asymmetry": 0.13, "isotope": "2H", "quadrupole_coupling_size_MHz": 0.235, "highest_NQR_line_MHz": 0.185}, "P": {"Vzz_1e21_V_per_m2": 0.37, "asymmetry": 0.58}, "O1": {"Vzz_1e21_V_per_m2": -11.4, "asymmetry": 0.75, "isotope": "17O", "quadrupole_coupling_size_MHz": 7.04, "highest_NQR_line_MHz": 1.94}, "O2": {"Vzz_1e21_V_per_m2": -13.2, "asymmetry": 0.78, "isotope": "17O", "quadrupole_coupling_size_MHz": 8.18, "highest_NQR_line_MHz": 2.25}, "O3": {"Vzz_1e21_V_per_m2": 8.78, "asymmetry": 0.1, "isotope": "17O", "quadrupole_coupling_size_MHz": 5.43, "highest_NQR_line_MHz": 1.63}, "O4": {"Vzz_1e21_V_per_m2": 13.3, "asymmetry": 0.04, "isotope": "17O", "quadrupole_coupling_size_MHz": 8.24, "highest_NQR_line_MHz": 2.47}, "O5": {"Vzz_1e21_V_per_m2": 8.61, "asymmetry": 0.17, "isotope": "17O", "quadrupole_coupling_size_MHz": 5.33, "highest_NQR_line_MHz": 1.59}, "O6": {"Vzz_1e21_V_per_m2": 9.13, "asymmetry": 0.22, "isotope": "17O", "quadrupole_coupling_size_MHz": 5.65, "highest_NQR_line_MHz": 1.68}, "O7": {"Vzz_1e21_V_per_m2": -13.8, "asymmetry": 0.77, "isotope": "17O", "quadrupole_coupling_size_MHz": 8.52, "highest_NQR_line_MHz": 2.34}, "O8": {"Vzz_1e21_V_per_m2": 8.48, "asymmetry": 0.15, "isotope": "17O", "quadrupole_coupling_size_MHz": 5.25, "highest_NQR_line_MHz": 1.57}}}, "structure": {"cell": {"a": 4.704, "b": 12.91, "c": 10.42, "beta": 104.59}, "sites": [["Mg", "4e", 0.051, 0.0103, 0.1552], ["Mg", "4e", 0.0609, 0.7111, 0.5013], ["H", "4e", -0.0107, 0.1811, 0.7574], ["H", "4e", 0.0491, 0.1117, 0.4143], ["H", "4e", 0.3146, 0.1813, 0.84], ["H", "4e", 0.3436, 0.1708, 0.4537], ["H", "4e", 0.3849, 0.6059, 0.8526], ["H", "4e", 0.4337, 0.5653, 0.5251], ["H", "4e", 0.4432, 0.0083, 0.6796], ["P", "4e", 0.4011, 0.6776, 0.2765], ["O", "4e", 0.1226, 0.1469, 0.8357], ["O", "4e", 0.1692, 0.1552, 0.4851], ["O", "4e", 0.2089, 0.5797, 0.2389], ["O", "4e", 0.2259, 0.5639, 0.5166], ["O", "4e", 0.2603, 0.7461, 0.8572], ["O", "4e", 0.2898, 0.1465, 0.142], ["O", "4e", 0.3619, 0.5346, 0.8212], ["O", "4e", 0.4162, 0.7326, 0.1464]], "relaxed_in": "r²SCAN", "starting_structure": "a measured one from the Crystallography Open Database"}, "ground_state": {"method": "r²SCAN", "program": "dft", "energy_above_hull_meV_per_atom": 0, "magnetic_order": "none"}, "run_times": {"this_property": ["r²SCAN single point with electric field gradients (72 atoms, 81 k-points): 21 s on 16 vCPUs (AMD EPYC)."]}}